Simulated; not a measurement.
{"formula": "Sr2IrIn8", "space_group": "P4/mmm", "property": "relaxed structure and formation energy", "method": {"name": "r²SCAN", "program": "dft", "known_error": "On alloys and other crystals with few anions or none in our tests, it missed measured formation enthalpies by 0.05 eV per atom and volumes by 1.5% on average. Its competing phases and elements may have used any of our builds. Put on one zero, their energies agreed within 0.13 meV per atom in nine of ten, but about one magnetic run in fifty ended in another state."}, "notes": ["A learned potential took the relaxation's first steps, and DFT finished it. No distortion of lower symmetry was looked for, except any that an order of spins or orbitals brings, so the crystal may be unstable against one.", "The values with spin–orbit coupling rest on a further run, with no atom moved. All the others leave it out.", "The hull is built from a list of measured and predicted phases of these elements, in the same method. Most of those were relaxed by a learned potential and then loosely by DFT, which in a few left the potential's cell as it was.", "In our tests the cohesive energies of 22 transition metals missed by 0.4 eV per atom on average, and a compound carries its elements' errors in proportion.", "The states at the Fermi level are averaged over about 0.1 eV.", "A label such as In1 counts that element's sites, in the structure's order.", "The formation energy is relative to fcc Sr (ferromagnetic in r²SCAN, unlike the real metal; the moments lower that metal by about 8 meV per Sr atom), fcc Ir and tetragonal In.", "Our list of phases has no other structure of this formula, so none was compared."], "structure": {"cell": {"a": 4.753, "c": 12.507}, "sites": [["Sr", "2g", 0, 0, 0.3043], ["Ir", "1a", 0, 0, 0], ["In", "2e", 0, 0.5, 0.5], ["In", "2h", 0.5, 0.5, 0.3006], ["In", "4i", 0, 0.5, 0.1173]], "relaxed_in": "r²SCAN", "before_relaxation": {"source": "a calculated one from the Alexandria database", "space_group": "P4/mmm", "cell": {"a": 4.795, "c": 12.596}, "sites": [["Sr", "2g", 0, 0, 0.3043], ["Ir", "1a", 0, 0, 0], ["In", "2e", 0, 0.5, 0.5], ["In", "2h", 0.5, 0.5, 0.3082], ["In", "4i", 0, 0.5, 0.1178]]}}, "values": {"formation_energy_eV_per_atom": -0.396, "energy_above_hull_meV_per_atom": 57, "cohesive_energy_eV_per_atom": 3.11, "band_gap_eV": 0.0, "states_at_fermi_level_per_eV_per_atom": 0.4, "unenhanced_sommerfeld_coefficient_mJ_per_K2_per_mol_of_atoms": 0.94, "density_g_per_cm3": 7.56, "volume_Å3_per_atom": 25.68, "magnetic_order": "none", "formation_energy_with_spin_orbit_eV_per_atom": -0.397, "band_gap_with_spin_orbit_eV": 0.0, "states_at_fermi_level_with_spin_orbit_per_eV_per_atom": 0.4, "dimensions_of_bonding": 3, "is_polar": false, "nearest_neighbours_Å": {"Ir–In": 2.79, "In–In": 2.93, "Sr–In": 3.33}, "neighbours": {"Sr": "12 In (4 at 3.33, 4 at 3.36 and 4 at 3.41 Å)", "Ir": "8 In at 2.79 Å [cube]", "In1": "8 In (4 at 3.36 and 4 at 3.44 Å) and 4 Sr at 3.41 Å [cuboctahedron]", "In2": "8 In (4 at 3.30 and 4 at 3.44 Å) and 4 Sr at 3.36 Å [cuboctahedron]", "In3": "2 Ir at 2.79 Å, 7 In (1 at 2.93, 2 at 3.30 and 4 at 3.36 Å) and 2 Sr at 3.33 Å"}, "shortest_distances_of_other_pairs_Å": {"Sr–Ir": 3.81}, "lowest_mixture_of_other_formulas": [{"formula": "SrIrIn6", "space_group": "Pmma", "share_of_atoms": 0.727, "formation_energy_eV_per_atom": -0.39, "structure_is_from": "OQMD"}, {"formula": "SrIn2", "space_group": "P6_3/mmc", "share_of_atoms": 0.273, "formation_energy_eV_per_atom": -0.621, "structure_is_from": "the Materials Project"}], "energy_above_that_mixture_meV_per_atom": 57}, "notes_on_the_results": {"notes": ["No moments survive from a start with parallel spins."]}, "run_times": {"relaxation_and_ground_state": ["The learned potential PET-MAD, first guess at the structure, which DFT may not use (11 atoms): 11 s on 4 vCPUs (AMD EPYC).", "r²SCAN single point, 4 runs (11 atoms): from 10 s (128 k-points, light settings) to 20 s (324 k-points) on 4 vCPUs (AMD EPYC), summing to 60 s.", "r²SCAN relaxation (11 atoms, 128 k-points, 4 steps): 10 s on 16 vCPUs (AMD EPYC).", "r²SCAN single point with band energies (11 atoms, 192 k-points, bands at 102 k-points): 15 s on 16 vCPUs (AMD EPYC).", "r²SCAN single point with density of states (11 atoms, 72 k-points, 576-point k-mesh for the density of states): 21 s on 4 vCPUs (AMD EPYC).", "r²SCAN+SOC single point with density of states (11 atoms, 72 k-points, 576-point k-mesh for the density of states): 30 s on 16 vCPUs (AMD EPYC).", "Together these used 21 vCPU-minutes."]}}